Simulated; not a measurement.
{"material": "amorphous In₈₂Zn₁₃Sn₅ oxide", "family": "amorphous oxide semiconductors", "design": {"base": "In", "second": "Zn", "second_percent": 13, "third": "Sn", "third_percent": 5, "fourth": null, "fourth_percent": 0}, "nominal_atomic_percent": {"In": 33.33, "O": 59.35, "Sn": 2.03, "Zn": 5.28}, "method": "One cell of this glass, which learned potentials quenched from the melt and DFT then relaxed. One cell's values scatter about the glass's. Springs kept the hot anions from pairing. So fast a quench leaves more disorder than a real glass has, and the composition may really crystallise or unmix. VASP then calculated the cells in r²SCAN+rVV10 at one k-point, without spin. A cell counts as relaxed if no force is over 0.15 eV/Å. A learned potential proposes how the ions follow a strain or a field, and directions in which it slides are pinned. That can leave one cell's modulus a fifth too high. The moduli are Voigt's averages, an upper bound. Neighbours are counted within 1.32 times the cation's usual distance to its three nearest anions, and their means are over the cations. The mean bond length averages each kind of bond's median. The formation energy is from the elements' crystals and molecules, whose runs had their own cutoff and k-meshes, with no correction. The electrons' responses are plain r²SCAN's. ε∞ is from our DFT code, by perturbation theory on a 3×3×3 mesh, with the cells as VASP had relaxed them. The ions' part of κ is VASP's, with Born charges from a finite field at one k-point. The spectrum is VASP's, of independent electrons on a 3×3×3 mesh, with the empty bands raised by HSE06's shift. Tauc's line is fitted where α is 30,000 to 200,000 per cm, and no gap is given where it ends well below the cells' lowest transitions. The index is at 633 nm, from our DFT code's ε∞, with that spectrum's dispersion.", "check_against_measurements": {"summary": "Against measurements on dense films and bulk glasses of oxides and oxynitrides, this method's mean error, and its root-mean-square error in a change, were: density 1% low and 5% (45 cases); Young's modulus 18% low and 21% (29 cases); index 1% high and 3% (34 cases); dielectric constant κ 3% low and 37% (76 cases); Tauc gap 13% low and 23% (31 cases, and 1 with no value). Over amorphous materials of all sorts, they were 1% high and 2% for 50 bond lengths, and 1% high and 13% for 53 coordination numbers. No formation energy or thermal conductivity was compared. Those cases had ε∞ from VASP's finite field at one k-point, so the index and κ with our DFT code's ε∞ haven't been compared with measurements.", "properties": {"density": {"bar": "met", "least_change_taken_as_resolved": "12%"}, "Young's modulus": {"bar": "missed, with an error in a change of 21% (23% among films), against a bar of 11% and 64% for predicting no change", "least_change_taken_as_resolved": "26%"}, "refractive index": {"bar": "missed, with an error in a change of 4.1% among films, against a bar of 3.5% and 19% for predicting no change", "least_change_taken_as_resolved": "7%"}, "dielectric constant κ": {"bar": "missed, with an error in a change of 37% (45% among films), against a bar of 15% and 90% for predicting no change", "least_change_taken_as_resolved": "57%"}, "mean bond length": {"bar": "missed, with an error in a change of 2.7% among films, against a bar of 2% and 22% for predicting no change", "least_change_taken_as_resolved": "4%"}, "mean coordination number": {"bar": "missed, with an error in a change of 13% (15% among films), against a bar of 10% and 69% for predicting no change", "least_change_taken_as_resolved": "17%"}}}, "atoms_in_the_cell": {"In": 34, "O": 61, "Sn": 2, "Zn": 6}, "density_g_per_cm3": 6.759, "youngs_modulus_gpa": 126.155, "mean_coordination": 5.548, "mean_bond_length_angstrom": 2.147, "formation_energy_ev_per_atom": -1.764, "static_dielectric_constant": 14.477, "refractive_index": 2.196, "bulk_modulus_gpa": 118.917, "shear_modulus_gpa": 47.671, "electronic_dielectric_constant": 4.503, "hse06_gap_between_levels_at_gamma_ev": 2.06, "failures": [], "structure_from_the_learned_potential": {"cubic_cell_side_angstrom": 11.091, "positions_angstrom": {"In": [[4.728, 10.879, 3.469], [8.329, 3.352, 6.762], [10.392, 6.309, 5.104], [4.755, 8.133, 5.176], [1.492, 1.939, 10.978], [5.728, 5.06, 3.857], [2.793, 5.376, 0.025], [0.232, 7.621, 10.829], [6.307, 8.249, 9.796], [3.258, 7.825, 8.554], [5.168, 2.446, 5.894], [7.33, 1.819, 3.609], [5.51, 4.764, 9.209], [2.616, 2.607, 7.959], [1.063, 10.381, 8.924], [0.111, 9.187, 2.95], [5.549, 7.955, 1.956], [4.893, 2.5, 0.852], [4.27, 10.943, 8.835], [0.65, 5.268, 8.147], [6.892, 6.768, 7.121], [2.552, 0.287, 5.649], [6.953, 1.433, 9.489], [3.649, 5.284, 6.304], [0.353, 4.473, 2.109], [8.951, 6.796, 2.102], [2.482, 6.902, 2.682], [8.568, 5.566, 9.689], [10.345, 0.253, 6.013], [10.477, 1.563, 2.858], [7.898, 8.796, 4.834], [6.935, 10.913, 6.776], [9.631, 10.395, 0.087], [1.538, 8.62, 5.888]], "O": [[8.822, 5.073, 0.7], [3.416, 9.665, 4.747], [1.498, 8.414, 1.601], [10.695, 10.891, 1.826], [5.958, 1.001, 2.181], [1.797, 8.709, 9.982], [10.355, 6.503, 9.157], [1.108, 1.519, 6.542], [9.485, 8.171, 3.716], [10.242, 9.219, 9.556], [4.322, 9.768, 1.692], [5.773, 3.881, 2.177], [3.832, 7.043, 0.821], [1.829, 4.28, 6.674], [6.951, 6.43, 2.56], [9.508, 1.683, 7.309], [8.745, 7.21, 6.153], [8.017, 7.683, 8.706], [6.187, 9.129, 3.68], [4.367, 6.909, 3.503], [6.307, 8.791, 6.388], [6.964, 3.431, 5.013], [4.08, 3.956, 4.719], [1.041, 7.427, 4.185], [2.426, 4.82, 2.327], [2.523, 0.907, 9.397], [5.62, 6.109, 5.656], [8.683, 2.619, 2.29], [8.745, 9.942, 6.417], [2.717, 9.785, 7.553], [7.387, 4.865, 7.99], [0.079, 9.698, 7.186], [0.775, 5.751, 0.467], [9.301, 3.505, 9.565], [6.829, 3.213, 10.72], [4.11, 3.931, 10.519], [9.814, 8.323, 0.997], [1.076, 3.302, 9.217], [10.17, 4.447, 6.323], [8.383, 0.948, 10.938], [3.974, 1.144, 7.081], [0.747, 2.929, 3.715], [6.781, 1.935, 7.462], [6.834, 9.023, 0.558], [3.16, 7.301, 6.423], [2.409, 5.996, 9.088], [10.907, 2.766, 0.974], [6.432, 10.526, 8.725], [3.577, 1.404, 4.222], [4.375, 9.103, 9.859], [9.194, 1.006, 4.404], [11.063, 0.69, 10.077], [0.713, 10.365, 4.684], [5.175, 0.911, 10.54], [6.628, 6.107, 10.523], [5.185, 6.815, 8.446], [4.445, 3.815, 7.602], [2.866, 2.156, 1.404], [10.061, 5.447, 3.263], [6.15, 0.65, 5.018], [0.254, 7.119, 6.856]], "Sn": [[9.774, 8.255, 7.784], [8.848, 2.958, 0.35]], "Zn": [[0.495, 3.229, 5.627], [5.871, 10.688, 0.734], [2.833, 2.995, 3.285], [6.745, 5.04, 1.026], [10.535, 2.173, 8.823], [3.09, 8.923, 0.425]]}}, "structure_relaxed_by_dft": {"cubic_cell_side_angstrom": 11.062, "positions_angstrom": {"In": [[4.718, 10.851, 3.45], [8.303, 3.353, 6.751], [10.363, 6.28, 5.096], [4.735, 8.115, 5.157], [1.49, 1.918, 10.961], [5.702, 5.051, 3.846], [2.774, 5.35, 0.016], [0.24, 7.602, 10.783], [6.298, 8.225, 9.778], [3.247, 7.808, 8.528], [5.154, 2.44, 5.872], [7.312, 1.826, 3.599], [5.505, 4.738, 9.201], [2.628, 2.606, 7.966], [1.06, 10.378, 8.879], [0.108, 9.164, 2.934], [5.536, 7.928, 1.937], [4.865, 2.487, 0.852], [4.275, 10.914, 8.818], [0.627, 5.242, 8.125], [6.868, 6.755, 7.098], [2.551, 0.281, 5.655], [6.944, 1.45, 9.457], [3.644, 5.274, 6.307], [0.348, 4.456, 2.118], [8.924, 6.777, 2.091], [2.472, 6.875, 2.658], [8.546, 5.558, 9.667], [10.316, 0.246, 5.991], [10.452, 1.543, 2.859], [7.876, 8.787, 4.809], [6.917, 10.884, 6.763], [9.566, 10.347, 0.081], [1.54, 8.59, 5.852]], "O": [[8.804, 5.059, 0.701], [3.387, 9.634, 4.709], [1.498, 8.403, 1.589], [10.631, 10.853, 1.814], [5.952, 1.005, 2.17], [1.791, 8.711, 9.94], [10.324, 6.488, 9.134], [1.109, 1.503, 6.576], [9.457, 8.158, 3.692], [10.196, 9.215, 9.501], [4.331, 9.749, 1.667], [5.737, 3.861, 2.179], [3.828, 7.019, 0.796], [1.831, 4.263, 6.667], [6.932, 6.411, 2.566], [9.472, 1.672, 7.274], [8.71, 7.181, 6.113], [7.994, 7.667, 8.677], [6.167, 9.105, 3.66], [4.349, 6.889, 3.487], [6.278, 8.783, 6.378], [6.956, 3.439, 4.996], [4.064, 3.953, 4.716], [1.032, 7.39, 4.162], [2.423, 4.791, 2.319], [2.529, 0.899, 9.39], [5.603, 6.101, 5.637], [8.67, 2.625, 2.293], [8.729, 9.895, 6.42], [2.732, 9.77, 7.512], [7.366, 4.856, 7.972], [0.097, 9.675, 7.142], [0.764, 5.745, 0.486], [9.271, 3.489, 9.521], [6.803, 3.235, 10.684], [4.065, 3.886, 10.467], [9.783, 8.293, 0.972], [1.083, 3.306, 9.222], [10.151, 4.436, 6.345], [8.349, 0.955, 10.921], [3.982, 1.134, 7.076], [0.737, 2.911, 3.726], [6.76, 1.939, 7.437], [6.87, 9.007, 0.562], [3.146, 7.281, 6.405], [2.37, 5.996, 9.07], [10.887, 2.754, 0.977], [6.449, 10.491, 8.723], [3.579, 1.4, 4.232], [4.378, 9.075, 9.827], [9.143, 0.946, 4.376], [11.022, 0.688, 10.058], [0.711, 10.367, 4.645], [5.174, 0.918, 10.505], [6.608, 6.11, 10.511], [5.155, 6.771, 8.419], [4.447, 3.798, 7.587], [2.853, 2.113, 1.423], [10.019, 5.423, 3.266], [6.14, 0.642, 4.998], [0.249, 7.102, 6.834]], "Sn": [[9.737, 8.246, 7.744], [8.84, 2.957, 0.351]], "Zn": [[0.5, 3.207, 5.636], [5.902, 10.672, 0.727], [2.826, 2.987, 3.294], [6.72, 5.013, 1.027], [10.517, 2.163, 8.787], [3.077, 8.927, 0.417]]}}, "run_times": ["r²SCAN response to a field in our DFT code, 4 runs (101 to 103 atoms): 29 to 48 s each on one H100."]}